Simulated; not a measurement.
{"formula": "Li4FeCrO6", "space_group": "P1", "property": "altermagnetism and spin splitting", "method": {"name": "r²SCAN+U (U = 2.5 eV on Fe and 1 eV on Cr)", "program": "dft", "known_error": "Its classing of a given order agreed with a second analysis for all 137 antiferromagnets in our tests, so it is as sure as the calculated order and structure."}, "notes": ["These values belong to the calculated collinear order, which may well not be the real one, and another order would have others.", "In the calculated order, spins are opposed in half of the Cr–Fe pairs at 2.86 Å and in all at 2.90 Å. The real crystal's pattern can be another.", "The remaining notes are on the crystal's structure and ground state.", "In our tests on oxides, the gap in r²SCAN with a U missed measured ones by 0.5 eV on average, and was about as often too wide as too narrow.", "r²SCAN+U can choose the wrong magnetic order, or give one to a crystal that really has none.", "With a U, an order of the d orbitals can distort a crystal far more than it really does."], "values": {"is_altermagnet": false, "largest_spin_moment_within_a_sphere_μB": 3.32}, "structure": {"cell": {"a": 4.913, "b": 4.956, "c": 5.013, "alpha": 71.01, "beta": 79.56, "gamma": 61.85}, "sites": [["Li", "1a", 0, 0, 0], ["Li", "1a", 0.002, 0.5042, 0.5076], ["Li", "1a", 0.3189, 0.337, 0.0123], ["Li", "1a", 0.6732, 0.66, 0.0052], ["Fe", "1a", 0.3323, 0.8358, 0.5053], ["Cr", "1a", 0.6726, 0.1802, 0.5076], ["O", "1a", 0.0068, 0.776, 0.7315], ["O", "1a", 0.3565, 0.5739, 0.2873], ["O", "1a", 0.3582, 0.0614, 0.7299], ["O", "1a", 0.637, 0.929, 0.2852], ["O", "1a", 0.6576, 0.3947, 0.7433], ["O", "1a", 0.9808, 0.2323, 0.2659]], "relaxed_in": "r²SCAN+U (U = 2.5 eV on Fe and 1 eV on Cr)", "starting_structure": "a calculated one from the Open Quantum Materials Database"}, "ground_state": {"method": "r²SCAN+U", "program": "dft", "energy_above_hull_meV_per_atom": 50, "magnetic_order": "antiferromagnetic"}, "notes_on_the_results": {"notes": ["It isn't an altermagnet, since a translation takes one spin's atoms to the other's, which makes the two spins' bands the same at every k-point. None of the orders that were searched is one.", "The remaining notes are on the crystal's structure and ground state.", "The crystal's relaxation began in space group C2 with 12 atoms in the primitive cell, and didn't keep that symmetry."]}}